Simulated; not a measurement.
{"formula": "BaSr4In2", "space_group": "R-3m", "property": "plasma frequency and Fermi velocity", "method": {"name": "r²SCAN", "program": "The DFT code and BoltzTraP2 26.3.1", "known_error": "In our tests on 28 metals, its plasma frequencies missed the measured ones by 13% in the median and were mostly too high, most of all in the magnets Fe and FeSn, at 1.7 and 2.6 times the measured."}, "notes": ["BoltzTraP2 interpolated the bands from 12546 irreducible k-points. The sums over the Fermi surface are at 300 K, without spin–orbit coupling. The plasma frequency is Drude's, unscreened. All electrons are taken to have one mean free path λ, which isn't calculated. Correlations that make electrons heavier are left out."], "caution": "Some of these results are doubtful; see the notes after them.", "values": {"plasma_frequency_eV": 0.77, "rms_fermi_velocity_1e5_m_per_s": 3.04, "resistivity_times_mean_free_path_1e-16_ohm_m2": 301, "lowest_plasma_frequency_eV": 0.4, "highest_plasma_frequency_eV": 0.9, "resistivity_times_mean_free_path_along_best_axis_1e-16_ohm_m2": 237, "resistivity_times_mean_free_path_along_worst_axis_1e-16_ohm_m2": 648}, "structure": {"cell": {"a": 5.936, "c": 28.687}, "sites": [["Ba", "3a", 0, 0, 0], ["Sr", "6c", 0, 0, 0.1362], ["Sr", "6c", 0, 0, 0.3926], ["In", "6c", 0, 0, 0.2569]], "relaxed_in": "r²SCAN", "starting_structure": "a calculated one from the Alexandria database"}, "ground_state": {"method": "r²SCAN", "program": "dft", "energy_above_hull_meV_per_atom": 32, "magnetic_order": "none"}, "notes_on_the_results": {"notes": ["The plasma frequency is 0.90 eV in the ab plane and 0.40 along c, with a root mean square of 0.77. On their own k-mesh, these sums have 0.10 states per eV and atom at the Fermi level.", "The resistivity times λ is 237 × 10⁻¹⁶ Ω m² in the ab plane and 648 along c, with a harmonic mean of 301.", "In this method it has few carriers, whose number rests on a slight overlap of the bands, so these figures are only rough.", "The remaining notes are on the crystal's structure and ground state.", "The ground state's bands, in r²SCAN, touch or overlap only slightly, and that functional can close a real gap."]}, "run_times": {"this_property": ["r²SCAN single point with band energies (7 atoms, 196 k-points, bands at 35 k-points): 14 s on 4 vCPUs (AMD EPYC).", "r²SCAN single point with band energies, 16 runs (7 atoms, 196 k-points): from 9 s (bands at 98 k-points) to 69 s (bands at 3,137 k-points) on 16 vCPUs (AMD EPYC), summing to 8.5 min.", "BoltzTraP2, band interpolation and Boltzmann transport, 5 runs (7 atoms, 5 bands): from 3 s (35 irreducible k-points) to 16 s (1,513 irreducible k-points) on 4 vCPUs, summing to 28 s.", "BoltzTraP2, band interpolation and Boltzmann transport, 2 runs (7 atoms, 5 bands): 66 s (4,336 irreducible k-points) and 10 min (12,546 irreducible k-points) on 32 vCPUs.", "Together these used 8.3 vCPU-hours."]}}